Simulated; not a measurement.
{"formula": "In2O3", "space_group": "Ia-3", "property": "point defect", "of": {"defect": "C on In's site", "site": ["In", "24d", 0.2839, 0, 0.25]}, "method": {"name": "HSE06 supercell at one k-point, with the atoms relaxed from where r²SCAN left them after a search in PBEsol, and corrected for its size, with r²SCAN's changes of energy in a larger supercell of 160 atoms", "program": "VASP 6.6.1, with our DFT code for the band gap and the permittivities, and pydefect 0.10.1 for the correction", "known_error": "This sort of defect wasn't checked systematically, but donors' levels deeper than 0.1 eV were 0.3 eV from measured ones on average, and anion vacancies' 0.5 eV; those tests had no larger supercell and no relaxation in the hybrid. This method failed a later check on impurities of many sorts, though it would have passed without the cases in Ge. It missed 11 of 52 measured levels, and we allowed at most a fifth. With each missed one put at a band edge, it was off by 17% of the gap on average, and a guess of mid-gap by 24%. That leaves out 54 more, which it hadn't settled or hadn't been run for. Of the 33 in hosts other than Ge it missed 2, and was off by 9%, against that guess's 24%."}, "notes": ["Only the nearest neighbours are listed, so longer bonds may be left out. An element's sites are numbered in the order in which the structure lists them.", "The remaining notes are on the crystal's structure and ground state.", "The gap of an oxide of Zn, Cd, In or tetravalent Sn in r²SCAN is often half the real one."], "caution": "Some of these results are doubtful; see the notes after them.", "structure": {"cell": {"a": 10.158}, "sites": [["In", "8a", 0, 0, 0], ["In", "24d", 0.2839, 0, 0.25], ["O", "48e", 0.0954, 0.1402, 0.6321]], "relaxed_in": "r²SCAN", "starting_structure": "a measured one from the Crystallography Open Database"}, "values": {"host_band_gap_eV": 2.6, "stable_charges": [1, 0], "transition_levels": [{"charges": "+1/0", "above_valence_band_eV": 2.57, "below_conduction_band_eV": 0.03, "kind": "shallow donor"}]}, "ground_state": {"method": "r²SCAN", "program": "our DFT code", "energy_above_hull_meV_per_atom": 0, "magnetic_order": "none"}, "notes_on_the_results": {"notes": ["Charges from +1 to −1 were calculated, in a supercell of 80 atoms whose images lie 10.2 Å apart. There, at one mean-value k-point, away from Γ, VASP relaxed 24 defect structures with PBEsol, and then, with r²SCAN, the best at each charge that the defect held. A relaxation stops, often at its first step in the second functional, once it is predicted to gain under 4 meV more in the first or 8 meV in the second, and that gain is counted. One that runs out of steps may have up to 50 meV left. The size correction (after Kumagai and Oba) uses a static permittivity of 10.5. Each of two sites of In had its own search through the charges. The numbers here are for the site In2, on which the defect costs least in r²SCAN, to within 0.05 eV, at a charge of +1.", "VASP then relaxed the perfect cell and three of the defect's structures in HSE06, on the same lattice. The perfect cell's atoms hardly moved. The valence-band top is the perfect cell's highest level, moved by r²SCAN's step from its k-point to the true top, and the gap of 2.6 eV is HSE06's by our DFT code.", "With r²SCAN, VASP also relaxed the states that are stable or nearly so in a larger supercell, of 160 atoms whose images lie 14.4 Å apart, and corrected them likewise. That changed their energies by 0.00 eV at +1. HSE06 wasn't run in that cell, and its energies at those charges are given the same changes.", "As the Fermi level rises through the gap, the defect's charge goes from +1 to 0. (+1/0) is shallow: no deeper state of its electron was found, and a hydrogen-like model with a calculated band mass of 0.21 free-electron masses binds it by roughly 0.026 eV. No negative state was found to be stable in the gap.", "Counting from the valence-band top, the study from r²SCAN's energies, in the same gap, has (+1/0) shallow, about 0.026 eV from the conduction-band bottom by a hydrogen-like model.", "At a charge of +1, it has 3 O at 1.28 to 1.31 Å, where In had 6 O at 2.14 to 2.22 Å (of which 3 O are now 3.14 to 3.46 Å away), and lies 1.2 Å off the site, and one O atom has moved 1.0 Å towards the defect's site.", "In HSE06 some of the charge is in a band at a charge of 0, so that state is left out.", "The defect's own relaxation in HSE06 gained 0.06 eV at +1 and 0.06 eV at −1.", "At a charge of −1 the extra electrons spread widely from each of the search's usual starting structures that settled in PBEsol, whose conduction band lies too low. So four distorted starting structures were relaxed again at a k-point where that band lies 1.64 eV higher. The lowest structure that kept those electrons localised was relaxed in r²SCAN at the usual k-point, and kept them there too.", "The levels on the other site are only for information, and are from r²SCAN's energies in the first supercell, counted from HSE06's valence-band top. On In1 it costs 0.35 eV more in mid-gap, and has (+1/0) shallow, about 0.026 eV from the conduction-band bottom by a hydrogen-like model.", "These further numbers aren't settled. A state at a charge of 0 isn't counted, since some of the charge is in a band. If it is counted, then by HSE06's own states, at +1, 0 and −1, (+1/0) lies 0.56 eV inside the conduction band. The energy of so spread an electron depends on the cell. At its one k-point, the perfect crystal's lowest empty level lies 0.94 eV above the conduction-band bottom, and the electron gains up to 0.12 eV by exchange with itself.", "A shallow level's depth isn't the hybrid's own, since the model takes its mass and permittivity from the study in r²SCAN. HSE06 often makes so wide a gap too narrow, by a few tenths of an eV or, in the widest, by over 2 eV, so levels may lie further from one edge or both than is given, and one just inside the true gap may be missed.", "The functionals r²SCAN and HSE06 agree that this defect can turn positive (a donor level), and that it is stable at a charge of +1 and 0. A level counts here however deep it is, and needn't dope the crystal. The one level that can be compared is (+1/0): r²SCAN and HSE06 make it shallow by the same hydrogen-like model, and differ by under 1% of the gap. These results aren't independent: the hybrid starts from r²SCAN's structures and spins and tries no other charge, and r²SCAN takes HSE06's band edges. The defect wasn't calculated in DD-RSH-CAM.", "Across a series of dopants on In's site in this crystal, r²SCAN and HSE06 mostly agree on the trend of the levels that both give as values. Among 13 dopants, 40 pairs of those levels have the same charges and lie at least 5% of the gap apart in some functional, and both put 38 of these pairs in the same order. That leaves out any level that one of them doesn't settle, on which they may agree less. On whether a dopant can turn positive, negative, both or neither anywhere in the gap, they agree for 12 of the 14 whose stable charges both give. DD-RSH-CAM has too few of those levels to be compared."]}, "run_times": {"this_property": ["Our DFT code, r²SCAN single point (40 atoms, 3×3×3 k-mesh): 7 s on 4 vCPUs (AMD EPYC).", "Our DFT code, HSE06 single point with band energies (40 atoms, 3×3×3 k-mesh, bands at 4 k-points): 1.7 min on 32 vCPUs (AMD EPYC).", "Our DFT code, r²SCAN single point with band energies (40 atoms, 32 k-points, bands at 4 k-points): 18 s on 4 vCPUs (AMD EPYC).", "Our DFT code, r²SCAN DFPT Γ-point phonons, permittivity and Born charges with their ground state (40 atoms, 3×3×3 k-mesh, further k-points of its own for the field's response): 2.6 min on 16 vCPUs (AMD EPYC).", "pydefect, finite-size charge corrections, 26 runs: 2 to 3 s each on 4 vCPUs, summing to 54 s.", "Its runs, timed or not, include those on the perfect crystal, and the semilocal search for the defect's structures."]}}